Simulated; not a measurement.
{"material": "amorphous Al₆₉Y₂₅Si₆ oxide", "family": "silicate glasses and oxynitrides", "design": {"base": "Al", "second": "Y", "second_percent": 25, "third": "Si", "third_percent": 6, "fourth": null, "fourth_percent": 0, "nitrogen": 0}, "nominal_atomic_percent": {"Al": 27.27, "O": 60.47, "Si": 2.37, "Y": 9.88}, "method": "One cell of this glass, which learned potentials quenched from the melt and DFT then relaxed. One cell's values scatter about the glass's. Springs kept the hot anions from pairing. So fast a quench leaves more disorder than a real glass has, and the composition may really crystallise or unmix. VASP then calculated the cells in r²SCAN+rVV10 at one k-point, without spin. A cell counts as relaxed if no force is over 0.15 eV/Å. A learned potential proposes how the ions follow a strain or a field, and directions in which it slides are pinned. That can leave one cell's modulus a fifth too high. The moduli are Voigt's averages, an upper bound. Neighbours are counted within 1.32 times the cation's usual distance to its three nearest anions, and their means are over the cations. The mean bond length averages each kind of bond's median. The formation energy is from the elements' crystals and molecules, whose runs had their own cutoff and k-meshes, with no correction. The electrons' responses are plain r²SCAN's. The spectrum is of independent electrons on a finer mesh, with the empty bands raised by HSE06's shift. Tauc's line is fitted where α is 30,000 to 200,000 per cm, and no gap is given where it ends well below the cells' lowest transitions. The index is at 633 nm, from ε∞ in a finite field, with that spectrum's dispersion.", "check_against_measurements": {"summary": "Against measurements on dense films and bulk glasses of oxides and oxynitrides, this method's mean error, and its root-mean-square error in a change, were: density 1% low and 5% (45 cases); Young's modulus 18% low and 21% (29 cases); index 1% high and 3% (34 cases); dielectric constant κ 3% low and 37% (76 cases); Tauc gap 13% low and 23% (31 cases, and 1 with no value). Over amorphous materials of all sorts, they were 1% high and 2% for 50 bond lengths, and 1% high and 13% for 53 coordination numbers. No formation energy or thermal conductivity was compared.", "properties": {"density": {"bar": "met", "least_change_taken_as_resolved": "12%"}, "Young's modulus": {"bar": "missed, with an error in a change of 21% (23% among films), against a bar of 11% and 64% for predicting no change", "least_change_taken_as_resolved": "26%"}, "refractive index": {"bar": "missed, with an error in a change of 4.1% among films, against a bar of 3.5% and 19% for predicting no change", "least_change_taken_as_resolved": "7%"}, "dielectric constant κ": {"bar": "missed, with an error in a change of 37% (45% among films), against a bar of 15% and 90% for predicting no change", "least_change_taken_as_resolved": "45%"}, "Tauc gap": {"bar": "missed, with an error in a change of 23%, against a bar of 9% and 39% for predicting no change", "least_change_taken_as_resolved": "26%"}, "mean bond length": {"bar": "missed, with an error in a change of 2.7% among films, against a bar of 2% and 22% for predicting no change", "least_change_taken_as_resolved": "4%"}, "mean coordination number": {"bar": "missed, with an error in a change of 13% (15% among films), against a bar of 10% and 69% for predicting no change", "least_change_taken_as_resolved": "17%"}}}, "atoms_in_the_cell": {"Al": 28, "O": 61, "Si": 2, "Y": 10}, "density_g_per_cm3": 3.764, "youngs_modulus_gpa": 137.519, "mean_coordination": 5.15, "mean_bond_length_angstrom": 1.992, "formation_energy_ev_per_atom": -3.391, "bulk_modulus_gpa": 118.604, "shear_modulus_gpa": 52.618, "failures": [], "structure_from_the_learned_potential": {"cubic_cell_side_angstrom": 10.587, "positions_angstrom": {"Al": [[7.222, 8.5, 9.009], [6.822, 10.01, 2.65], [0.138, 8.345, 6.525], [7.209, 2.401, 3.521], [1.345, 4.382, 5.147], [0.919, 7.395, 0.932], [7.403, 3.128, 9.529], [6.326, 4.994, 1.264], [4.807, 10.26, 8.248], [7.351, 10.0, 6.468], [5.227, 6.347, 8.182], [5.656, 0.394, 0.083], [10.517, 6.025, 2.883], [9.85, 9.416, 9.456], [0.074, 2.101, 10.045], [5.367, 7.934, 4.345], [1.485, 1.448, 4.277], [0.645, 4.973, 8.404], [9.914, 2.756, 2.85], [2.019, 7.415, 3.997], [3.414, 8.622, 6.306], [3.334, 4.183, 7.318], [6.417, 3.834, 6.707], [8.603, 8.291, 4.324], [8.471, 6.063, 7.572], [3.096, 1.934, 9.764], [8.215, 1.249, 0.598], [8.277, 7.817, 1.302]], "O": [[3.062, 4.273, 5.578], [3.317, 2.765, 0.73], [4.192, 2.55, 3.267], [9.597, 0.331, 10.451], [2.685, 7.51, 0.552], [0.504, 4.263, 6.686], [9.377, 4.947, 8.585], [10.408, 0.647, 3.532], [5.799, 0.147, 6.903], [9.252, 6.749, 4.004], [6.686, 1.779, 10.344], [7.086, 10.356, 0.975], [2.323, 0.949, 2.712], [4.429, 0.875, 9.426], [7.135, 8.697, 5.225], [0.747, 6.384, 9.701], [6.465, 0.787, 3.673], [7.291, 2.829, 7.82], [0.403, 9.32, 7.968], [7.789, 4.928, 6.392], [9.895, 9.24, 5.176], [5.643, 8.752, 2.795], [6.033, 6.267, 4.448], [5.966, 3.115, 5.177], [3.002, 2.656, 8.145], [8.349, 0.635, 5.658], [8.336, 8.985, 2.717], [6.621, 3.983, 2.723], [2.435, 5.383, 8.239], [4.521, 0.534, 1.434], [8.492, 8.346, 10.193], [1.077, 8.12, 2.689], [6.954, 6.91, 8.215], [6.914, 6.695, 1.411], [4.424, 9.27, 5.095], [0.228, 2.2, 1.352], [9.748, 6.887, 1.391], [3.718, 7.069, 3.691], [0.238, 1.168, 5.824], [4.459, 6.528, 9.73], [4.184, 7.345, 7.188], [8.159, 9.526, 7.957], [7.013, 4.595, 10.334], [10.397, 1.829, 8.275], [3.21, 9.664, 7.752], [0.898, 3.786, 9.815], [1.782, 8.153, 5.715], [1.19, 5.598, 1.583], [8.362, 1.89, 2.232], [4.575, 5.26, 1.604], [1.635, 0.994, 9.96], [5.714, 9.331, 9.493], [9.54, 4.527, 2.555], [0.581, 8.893, 10.584], [0.865, 3.086, 4.024], [1.15, 5.869, 4.241], [5.081, 4.674, 7.507], [8.956, 2.787, 10.297], [9.677, 7.07, 6.887], [8.682, 2.98, 4.448], [2.673, 1.053, 5.511]], "Si": [[3.609, 1.73, 2.021], [9.769, 0.293, 4.993]], "Y": [[2.686, 4.993, 0.194], [2.469, 7.64, 8.99], [0.728, 10.583, 1.436], [4.758, 1.028, 5.035], [4.676, 7.462, 1.334], [9.757, 4.858, 0.272], [7.901, 5.122, 4.189], [4.536, 4.723, 3.863], [1.562, 0.798, 7.552], [9.321, 2.856, 6.758]]}}, "structure_relaxed_by_dft": {"cubic_cell_side_angstrom": 10.57, "positions_angstrom": {"Al": [[7.208, 8.479, 9.01], [6.818, 9.992, 2.651], [0.144, 8.341, 6.506], [7.196, 2.395, 3.53], [1.349, 4.37, 5.135], [0.912, 7.389, 0.912], [7.373, 3.121, 9.505], [6.302, 4.976, 1.255], [4.79, 10.233, 8.248], [7.349, 9.991, 6.48], [5.227, 6.332, 8.171], [5.643, 0.384, 0.091], [10.516, 6.036, 2.877], [9.805, 9.413, 9.416], [0.062, 2.096, 10.029], [5.356, 7.916, 4.337], [1.486, 1.44, 4.274], [0.647, 4.962, 8.385], [9.9, 2.751, 2.849], [2.021, 7.401, 3.995], [3.414, 8.614, 6.292], [3.336, 4.178, 7.301], [6.412, 3.829, 6.686], [8.598, 8.28, 4.331], [8.461, 6.056, 7.55], [3.083, 1.929, 9.751], [8.193, 1.252, 0.599], [8.266, 7.8, 1.311]], "O": [[3.064, 4.252, 5.562], [3.311, 2.753, 0.733], [4.17, 2.548, 3.277], [9.565, 0.341, 10.426], [2.679, 7.532, 0.544], [0.503, 4.256, 6.672], [9.361, 4.941, 8.57], [10.383, 0.657, 3.52], [5.793, 0.136, 6.912], [9.248, 6.742, 4.001], [6.668, 1.766, 10.317], [7.077, 10.335, 0.976], [2.312, 0.933, 2.71], [4.407, 0.856, 9.428], [7.139, 8.697, 5.235], [0.747, 6.377, 9.681], [6.46, 0.78, 3.678], [7.274, 2.814, 7.798], [0.403, 9.316, 7.947], [7.785, 4.92, 6.373], [9.885, 9.242, 5.17], [5.651, 8.724, 2.788], [6.034, 6.259, 4.452], [5.981, 3.103, 5.155], [3.012, 2.659, 8.138], [8.335, 0.649, 5.675], [8.333, 8.97, 2.72], [6.603, 3.967, 2.71], [2.434, 5.379, 8.21], [4.522, 0.527, 1.45], [8.473, 8.327, 10.189], [1.062, 8.083, 2.689], [6.949, 6.902, 8.195], [6.918, 6.662, 1.427], [4.422, 9.261, 5.079], [0.221, 2.196, 1.346], [9.736, 6.877, 1.386], [3.717, 7.059, 3.694], [0.242, 1.184, 5.805], [4.448, 6.504, 9.716], [4.196, 7.342, 7.173], [8.162, 9.52, 7.976], [6.926, 4.585, 10.279], [10.364, 1.815, 8.263], [3.2, 9.649, 7.738], [0.905, 3.772, 9.788], [1.782, 8.142, 5.705], [1.195, 5.592, 1.567], [8.343, 1.893, 2.23], [4.555, 5.257, 1.607], [1.623, 0.99, 9.946], [5.7, 9.302, 9.493], [9.54, 4.526, 2.549], [0.551, 8.888, 10.558], [0.877, 3.08, 4.006], [1.158, 5.856, 4.232], [5.076, 4.671, 7.48], [8.927, 2.798, 10.283], [9.657, 7.073, 6.866], [8.691, 2.972, 4.437], [2.67, 1.033, 5.509]], "Si": [[3.599, 1.721, 2.027], [9.746, 0.311, 4.985]], "Y": [[2.705, 4.986, 0.19], [2.461, 7.631, 8.968], [0.705, 10.563, 1.428], [4.754, 1.02, 5.036], [4.667, 7.463, 1.314], [9.76, 4.851, 0.277], [7.895, 5.114, 4.162], [4.531, 4.719, 3.856], [1.553, 0.796, 7.545], [9.299, 2.852, 6.751]]}}, "run_times": ["melt and quench on the learned potential PET-MAD-S 1.6 (with VASP's single points, to correct its pressure), 6 runs (99 to 104 atoms): 4,656 to 5,374 s each on 4 vCPUs (AMD EPYC).", "r²SCAN+rVV10 relaxation in VASP, 6 runs (99 to 104 atoms): 205 to 438 s each on 16 vCPUs (AMD EPYC).", "r²SCAN response to a field in VASP, 4 runs (99 to 104 atoms): 743 to 1,232 s each on 16 vCPUs (AMD EPYC, Intel Xeon).", "r²SCAN+rVV10 force constants in VASP, 4 runs (99 to 104 atoms): 530 to 794 s each on 16 vCPUs (AMD EPYC).", "r²SCAN+rVV10 elastic constants in VASP, 6 runs (99 to 104 atoms): 713 to 954 s each on 16 vCPUs (AMD EPYC, Intel Xeon).", "HSE06 levels in VASP, 4 runs (99 to 104 atoms): 152 to 205 s each on 16 vCPUs (AMD EPYC, Intel Xeon).", "r²SCAN optical spectrum in VASP, 4 runs (99 to 104 atoms): 536 to 1,183 s each on 16 vCPUs (AMD EPYC)."]}